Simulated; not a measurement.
{"formula": "Sc5CoRu4", "space_group": "P4/mmm", "property": "Mössbauer parameters", "of": {"nucleus": "99Ru"}, "method": {"name": "r²SCAN", "program": "dft", "known_error": "In our tests its isomer shifts missed 11 measured ones by 0.06 mm/s on average, of a range of 1.9."}, "notes": ["The parameters are for atoms at rest. Velocities are for the γ ray of 89.4 keV. The coupling is eQVzz, for the excited level's tabulated quadrupole moment Q of +231 mb (Stone, IAEA, INDC(NDS)-0833, 2021). A site's number counts its element's sites in the structure's order.", "The hyperfine field rests on the calculated magnetic order, leaves out its orbital and dipolar parts, which can be as large, and isn't given as a value. In our tests on two oxides, with parallel spins, it was 0.9 and 2.9 times the measured one.", "The isomer shift is against Ru metal, from the density at the nucleus by a straight line that is fitted to the measured shifts of 11 sites. Four of those are complex ions, which we calculated in salts of our own choice. We haven't compared this nucleus's calculated couplings with measured ones.", "The gradients are those of the magnetic state, whose order, uneven filling of the orbitals or slight distortion can give a site a gradient or an asymmetry that the structure's symmetry forbids.", "The remaining notes are on the crystal's structure and ground state.", "r²SCAN puts the magnetic metals Cr, Fe and Co too low in energy beside many of their compounds, so one that has been made can seem unstable, most of all where that element is among its competing phases.", "r²SCAN can give a metal moments that are too large, or that the real one lacks, and can choose the wrong order."], "caution": "Some of these results are doubtful; see the notes after them.", "structure": {"cell": {"a": 3.192, "c": 15.848}, "sites": [["Sc", "1a", 0, 0, 0], ["Sc", "2g", 0, 0, 0.2013], ["Sc", "2g", 0, 0, 0.4017], ["Co", "1d", 0.5, 0.5, 0.5], ["Ru", "2h", 0.5, 0.5, 0.101], ["Ru", "2h", 0.5, 0.5, 0.3037]], "relaxed_in": "r²SCAN", "starting_structure": "a calculated one from the Alexandria database"}, "values": {"sites": {"Ru1": {"isomer_shift_mm_per_s": -0.12, "quadrupole_coupling_mm_per_s": 0.03, "contact_hyperfine_field_T": null}, "Ru2": {"isomer_shift_mm_per_s": -0.1, "quadrupole_coupling_mm_per_s": 0.05, "contact_hyperfine_field_T": null}}, "mean_isomer_shift_mm_per_s": -0.11}, "ground_state": {"method": "r²SCAN", "program": "dft", "energy_above_hull_meV_per_atom": 7, "magnetic_order": "ferromagnetic"}, "notes_on_the_results": {"notes": ["At Ru1, a coarser mesh of k-points changes the quadrupole coupling by 0.01 mm/s.", "So its gradient, in 10²¹ V/m², isn't given as a value: Vzz = +0.34 along c and η = 0.", "At Ru1 the calculation gives a contact hyperfine field of −2.1 T, counted as positive along the crystal's net spin moment.", "At Ru2, a coarser mesh of k-points changes the quadrupole coupling by 0.02 mm/s.", "So its gradient, in 10²¹ V/m², isn't given as a value: Vzz = +0.63 along c and η = 0.", "At Ru2 the calculation gives a contact hyperfine field of −3.3 T, counted as positive along the crystal's net spin moment.", "By Löwdin's projections, Ru1's d orbitals hold 7.64 electrons, and dxy + dx²−y² − (dxz + dyz)/2 − dz² is −0.02, with z along the axis of Vzz; Ru2's d orbitals hold 7.64 electrons, and dxy + dx²−y² − (dxz + dyz)/2 − dz² is −0.01, with z along the axis of Vzz. These counts move charge from anions to cations, so they compare only between sites with like neighbours, and to about 0.03 electron. A positive imbalance makes Vzz more positive, but uneven p orbitals, which aren't counted, often outweigh it."]}, "run_times": {"this_property": ["r²SCAN single point with electric field gradients, 2 runs (10 atoms, spin-polarised): 44 s (1,176 k-points) and 62 s (2,592 k-points) on 16 vCPUs (AMD EPYC).", "r²SCAN single point (10 atoms, 512 k-points, spin-polarised): 80 s on 4 vCPUs (AMD EPYC).", "Together these used 34 vCPU-minutes."]}}